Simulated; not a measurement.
{"material": "amorphous SiO₂/largely crystalline HfO₂ with an oxide layer of 75% Gd and 25% Lu", "family": "dipole layers between amorphous silica and largely crystalline hafnia", "design": {"dopant": "Gd", "codopant": "Lu", "share": 25}, "added_cations_1e14_per_cm2": {"Gd": 5.44, "Lu": 1.81}, "method": "Learned potentials made this structure. NEP89 quenched the two films, and PET-MAD relaxed them, and then, with every mass set to 25 u, melted the middle of the stack at 5000 K, held it at 3200 K for 4.5 ps, cooled it to 1400 K in 9 ps and then to 100 K, and relaxed it. r²SCAN in VASP at 420 eV (PAW, Γ point, dipole correction) then relaxed it for up to 12 steps, towards 0.12 eV/Å. Atoms tagged 0 stayed where the potentials put them, and those tagged 2 moved as one body. A threshold shift is the vacuum step of a blank, which is the same stack with a layer of HfO₂, less this stack's. The learned potential is poor for open 4f shells, so it melted Y in place of Gd, and only the DFT relaxation tells the two apart. There Gd is trivalent, with its 4f electrons held in the core, so their levels are left out of the gap. Our DFT code has no PAW file of Eu, Gd or Yb with 4f in the core, so VASP calculated these cells. The undoped ones are our DFT code's.", "check_against_measurements": "This method missed its check: for six elements, differences between mean shifts were 0.32 V off, where 0.25 was allowed and predicting no change gives 0.44. That supports a large change's direction, and not its size. The other quantities are unchecked. Measured with Gd alone, in other stacks: about −0.35 V from a cap of unknown dose, though +0.11 V without the gate's silicon overlayer (Caraveo-Frescas et al., Applied Physics Letters, 2012). No measured shift was compared for Lu.", "limits": "There is no silicon channel, gate metal or fixed charge, and the layer was put at the interface by hand. The potentials have no explicit long-range electrostatics. PET-MAD's energies favour large dipoles more than r²SCAN's do, so it probably exaggerates differences between layers. The slab's free faces can set its gap. The melt's height is fixed by an assumed volume for each oxide, which the added thickness mostly repeats.", "note": "This is one small glass. Its step scatters from glass to glass by 0.6 to 1.2 V, depending on the layer, so only the mean of many is a prediction. A state's shares are of its weight inside VASP's PAW spheres, and another division would give other shares.", "zero_of_the_shifts": "The blank only adds HfO₂ to HfO₂, which should shift nothing, yet its vacuum step lies 0.26 ± 0.05 V from that of the stack with no layer, for an unknown cause. So the zero of these shifts is unsure by about that much, and those from the blank were mostly more negative than the measured ones.", "threshold_shift_of_all_cells_V": {"mean": -0.464, "standard_error": 0.085, "cells": 128, "mean_from_the_stack_with_no_layer": -0.2}, "r2SCAN": {"vacuum_step_hafnia_less_silica_eV": -1.299, "slab_gap_eV": 4.334, "highest_filled_state_shares": {"Si": 0.0, "O": 0.88, "Hf": 0.04, "Gd": 0.08, "Lu": 0.0}, "lowest_empty_state_shares": {"Si": 0.0, "O": 0.15, "Hf": 0.84, "Gd": 0.01, "Lu": 0.0}, "threshold_shift_V": -0.567, "largest_force_left_eV_per_angstrom": 0.234, "dopants": {"Gd": {"effective_coordination_number": 4.73, "oxygen_bond_angstrom": 2.265, "share_of_its_oxygens_on_Si": 0.45, "share_of_its_oxygens_on_Hf": 0.55}, "Lu": {"effective_coordination_number": 4.15, "oxygen_bond_angstrom": 2.13, "share_of_its_oxygens_on_Si": 0.75, "share_of_its_oxygens_on_Hf": 0.0}}, "Si_O_Si_bridges": 41, "oxygens_on_one_Si": 14, "O_O_bonds": 0}, "structure_from_the_learned_potentials": {"cell_angstrom": [10.5, 10.5, 29.0], "elements": "Si O O O O Si O Si O O O O O O O O Si O O O O Si Si O Si Si Si Si O O O O O O O O O Si O O O Si Si O O O Si O Si Si Si Si O O Si O O O O O O O Si Si O O Si Si O Si O O O O O O O Hf O O O O O O Hf Hf Hf Hf Hf Hf Hf O O Hf Hf Hf Hf Hf Hf Hf Hf Hf Hf O O O O O Hf O O O Hf O O Hf O O O O O O O O O O O O O Hf O O Hf O O O O O Hf O O O O O Gd Lu Lu O Gd O O O O O O Gd Gd O O O O Gd Gd O", "tags": "00000110011001011111111110001000100000011011111001110100100101001111111022111212111212111222212111111221221221112122111222122212221122221112211211111111111111111111", "positions_angstrom": [[9.438, 1.567, 7.224], [3.667, 6.087, 7.383], [10.252, 8.343, 5.604], [7.912, 2.169, 7.377], [0.241, 3.894, 8.505], [10.061, 9.372, 11.735], [3.693, 8.794, 18.327], [0.986, 3.529, 7.132], [6.335, 0.138, 7.138], [6.308, 5.639, 11.643], [4.296, 2.186, 10.972], [3.45, 8.221, 8.907], [4.907, 9.695, 5.247], [6.827, 1.461, 11.523], [9.073, 8.654, 8.103], [2.228, 6.568, 12.435], [1.707, 5.174, 11.787], [4.828, 10.399, 12.888], [1.094, 5.554, 10.333], [2.916, 8.502, 14.093], [2.445, 1.737, 12.879], [6.231, 6.911, 10.712], [0.116, 1.552, 16.26], [8.804, 9.525, 12.695], [10.244, 4.994, 9.584], [6.342, 1.71, 7.494], [2.511, 9.424, 8.317], [1.383, 8.343, 5.807], [10.318, 0.402, 11.12], [2.467, 2.821, 7.254], [5.47, 8.047, 7.187], [5.261, 2.635, 6.678], [8.782, 3.199, 13.17], [9.355, 0.16, 6.443], [1.267, 4.969, 6.458], [10.402, 2.577, 6.368], [9.43, 6.233, 8.844], [3.481, 10.419, 5.658], [10.253, 1.352, 8.618], [1.747, 10.293, 9.423], [5.316, 6.549, 9.411], [2.72, 5.62, 6.137], [5.235, 1.0, 14.027], [9.347, 4.292, 10.745], [5.982, 1.93, 9.037], [5.631, 8.106, 11.693], [4.72, 9.429, 11.586], [7.583, 8.795, 5.858], [6.082, 9.27, 6.323], [5.614, 1.371, 10.487], [2.302, 8.152, 12.643], [9.008, 7.693, 9.392], [2.229, 6.995, 5.373], [1.641, 2.201, 10.412], [9.071, 9.065, 6.514], [2.196, 9.582, 5.088], [2.996, 4.159, 11.732], [1.453, 8.596, 7.413], [3.56, 4.339, 5.47], [7.575, 7.577, 10.097], [3.37, 10.364, 7.299], [10.019, 8.313, 10.513], [4.518, 7.212, 8.196], [3.714, 2.834, 6.157], [1.652, 2.217, 16.33], [0.642, 4.35, 12.663], [2.818, 2.508, 11.523], [9.501, 4.426, 12.402], [3.177, 8.933, 11.534], [0.724, 0.974, 9.861], [5.116, 10.311, 10.3], [3.457, 1.497, 5.227], [0.244, 9.828, 21.885], [3.748, 2.054, 22.093], [5.466, 8.086, 16.41], [5.162, 2.592, 13.744], [5.454, 3.477, 20.098], [7.247, 0.581, 23.474], [7.036, 6.163, 18.011], [7.243, 9.827, 21.887], [3.582, 3.554, 18.099], [5.494, 5.985, 20.001], [0.102, 8.305, 18.292], [5.495, 6.988, 23.905], [7.289, 4.967, 19.736], [3.746, 0.58, 23.473], [8.994, 2.179, 18.58], [7.281, 10.053, 19.825], [2.084, 7.509, 18.371], [1.995, 8.419, 22.37], [8.996, 3.172, 22.39], [8.994, 4.546, 23.859], [1.996, 1.731, 23.909], [8.814, 7.32, 17.612], [5.495, 8.418, 22.369], [0.148, 9.787, 19.746], [2.003, 2.177, 18.535], [5.519, 2.218, 18.47], [5.476, 7.487, 18.488], [3.761, 4.856, 19.669], [3.739, 10.158, 19.78], [7.244, 5.838, 23.484], [3.744, 5.838, 23.484], [5.502, 8.696, 20.208], [8.994, 6.987, 23.905], [5.494, 9.792, 23.837], [5.714, 2.893, 16.547], [1.993, 4.546, 23.858], [5.496, 3.17, 22.39], [5.547, 0.708, 19.973], [9.179, 5.918, 19.352], [2.091, 3.412, 20.243], [0.245, 5.837, 23.483], [3.791, 1.09, 18.221], [3.743, 4.578, 21.904], [0.246, 0.581, 23.473], [7.224, 0.909, 18.058], [0.123, 0.839, 17.8], [8.432, 8.515, 15.971], [0.244, 4.579, 21.903], [5.495, 4.546, 23.858], [7.246, 4.58, 21.903], [1.928, 8.679, 20.232], [0.245, 2.056, 22.094], [8.998, 9.791, 23.838], [1.994, 6.987, 23.903], [9.061, 0.696, 19.917], [3.745, 7.302, 22.088], [0.244, 7.301, 22.086], [8.995, 8.417, 22.37], [1.855, 5.891, 19.598], [6.704, 5.38, 14.588], [1.997, 3.17, 22.39], [8.996, 1.73, 23.912], [7.245, 7.301, 22.087], [7.247, 2.056, 22.095], [3.876, 5.009, 14.684], [8.97, 3.466, 20.296], [0.211, 4.732, 19.866], [5.498, 1.73, 23.912], [1.996, 9.793, 23.838], [3.877, 6.251, 18.045], [8.958, 8.727, 20.32], [3.74, 9.826, 21.885], [3.753, 3.095, 15.698], [5.341, 4.606, 13.161], [8.25, 1.143, 12.943], [1.849, 0.647, 19.823], [6.805, 9.817, 16.365], [0.24, 3.36, 18.436], [9.24, 2.451, 16.42], [0.093, 0.627, 14.961], [1.856, 7.186, 16.5], [9.146, 5.922, 12.859], [4.088, 0.784, 15.178], [7.616, 4.129, 16.112], [3.716, 6.984, 15.584], [7.27, 8.721, 18.298], [7.429, 3.519, 18.326], [0.89, 8.997, 12.66], [8.97, 5.94, 16.177], [8.16, 6.97, 14.34], [2.112, 0.175, 14.245], [6.768, 0.611, 14.482]]}, "structure_after_r2SCAN": {"cell_angstrom": [10.5, 10.5, 29.0], "elements": "Si O O O O Si O Si O O O O O O O O Si O O O O Si Si O Si Si Si Si O O O O O O O O O Si O O O Si Si O O O Si O Si Si Si Si O O Si O O O O O O O Si Si O O Si Si O Si O O O O O O O Hf O O O O O O Hf Hf Hf Hf Hf Hf Hf O O Hf Hf Hf Hf Hf Hf Hf Hf Hf Hf O O O O O Hf O O O Hf O O Hf O O O O O O O O O O O O O Hf O O Hf O O O O O Hf O O O O O Gd Lu Lu O Gd O O O O O O Gd Gd O O O O Gd Gd O", "tags": "00000110011001011111111110001000100000011011111001110100100101001111111022111212111212111222212111111221221221112122111222122212221122221112211211111111111111111111", "positions_angstrom": [[9.438, 1.567, 7.224], [3.667, 6.087, 7.383], [10.252, 8.343, 5.604], [7.912, 2.169, 7.377], [0.241, 3.894, 8.505], [10.044, 9.331, 11.72], [3.461, 9.007, 18.111], [0.986, 3.529, 7.132], [6.335, 0.138, 7.138], [6.343, 5.543, 11.522], [4.254, 2.046, 10.96], [3.45, 8.221, 8.907], [4.907, 9.695, 5.247], [6.862, 1.409, 11.493], [9.073, 8.654, 8.103], [2.251, 6.568, 12.379], [1.696, 5.159, 11.777], [4.889, 10.367, 12.792], [1.095, 5.536, 10.32], [2.961, 8.55, 13.979], [2.435, 1.702, 12.936], [6.256, 6.863, 10.666], [-0.136, 1.567, 16.064], [8.774, 9.451, 12.672], [10.236, 4.991, 9.578], [6.342, 1.71, 7.494], [2.511, 9.424, 8.317], [1.383, 8.343, 5.807], [10.254, 0.373, 11.106], [2.467, 2.821, 7.254], [5.47, 8.047, 7.187], [5.261, 2.635, 6.678], [8.714, 3.258, 13.185], [9.355, 0.16, 6.443], [1.267, 4.969, 6.458], [10.402, 2.577, 6.368], [9.43, 6.233, 8.844], [3.481, 10.419, 5.658], [10.253, 1.352, 8.618], [1.731, 10.28, 9.426], [5.328, 6.533, 9.381], [2.72, 5.62, 6.137], [5.242, 1.066, 13.841], [9.332, 4.312, 10.747], [5.955, 1.935, 9.031], [5.638, 8.018, 11.699], [4.762, 9.373, 11.521], [7.583, 8.795, 5.858], [6.082, 9.27, 6.323], [5.635, 1.311, 10.468], [2.324, 8.166, 12.555], [9.014, 7.688, 9.38], [2.229, 6.995, 5.373], [1.598, 2.159, 10.465], [9.071, 9.065, 6.514], [2.196, 9.582, 5.088], [2.966, 4.102, 11.701], [1.453, 8.596, 7.413], [3.56, 4.339, 5.47], [7.581, 7.587, 10.088], [3.37, 10.364, 7.299], [10.035, 8.282, 10.498], [4.518, 7.212, 8.196], [3.714, 2.834, 6.157], [1.457, 2.113, 16.143], [0.605, 4.374, 12.663], [2.804, 2.434, 11.543], [9.456, 4.468, 12.403], [3.21, 8.907, 11.433], [0.695, 0.95, 9.865], [5.206, 10.23, 10.231], [3.457, 1.497, 5.227], [-0.003, 10.078, 21.635], [3.501, 2.304, 21.843], [5.244, 8.173, 16.258], [5.063, 2.647, 13.55], [5.233, 3.701, 19.858], [7.0, 0.831, 23.223], [6.807, 6.404, 17.87], [6.995, 10.077, 21.636], [3.345, 3.754, 17.869], [5.237, 6.181, 19.79], [-0.147, 8.477, 18.082], [5.247, 7.238, 23.654], [7.057, 5.162, 19.491], [3.499, 0.83, 23.222], [8.758, 2.363, 18.359], [7.052, 10.285, 19.603], [1.835, 7.739, 18.146], [1.748, 8.669, 22.119], [8.748, 3.422, 22.139], [8.746, 4.796, 23.608], [1.749, 1.981, 23.659], [8.547, 7.514, 17.401], [5.248, 8.668, 22.119], [-0.104, 10.0, 19.487], [1.811, 2.386, 18.327], [5.317, 2.423, 18.265], [5.24, 7.685, 18.318], [3.512, 5.065, 19.435], [3.511, 10.374, 19.543], [6.997, 6.088, 23.233], [3.497, 6.088, 23.233], [5.246, 8.928, 19.996], [8.747, 7.237, 23.654], [5.246, 10.042, 23.586], [5.524, 3.021, 16.338], [1.746, 4.796, 23.608], [5.249, 3.42, 22.14], [5.312, 0.926, 19.748], [8.964, 6.091, 19.104], [1.859, 3.632, 20.013], [-0.003, 6.087, 23.232], [3.589, 1.302, 17.993], [3.496, 4.828, 21.654], [-0.001, 0.831, 23.222], [7.002, 1.126, 17.876], [-0.218, 0.883, 17.598], [8.152, 8.697, 15.789], [-0.003, 4.829, 21.652], [5.248, 4.796, 23.607], [6.998, 4.83, 21.653], [1.678, 8.903, 19.987], [-0.002, 2.306, 21.843], [8.751, 10.041, 23.587], [1.747, 7.237, 23.652], [8.819, 0.921, 19.724], [3.498, 7.552, 21.837], [-0.003, 7.551, 21.835], [8.748, 8.667, 22.119], [1.588, 6.078, 19.31], [6.442, 5.534, 14.359], [1.75, 3.42, 22.139], [8.749, 1.98, 23.661], [6.998, 7.551, 21.836], [7.0, 2.306, 21.844], [3.659, 4.977, 14.463], [8.736, 3.674, 20.052], [-0.022, 4.905, 19.619], [5.251, 1.98, 23.661], [1.749, 10.043, 23.587], [3.629, 6.456, 17.852], [8.714, 8.952, 20.073], [3.493, 10.076, 21.634], [3.563, 3.073, 15.457], [5.153, 4.647, 12.968], [8.35, 1.155, 12.904], [1.622, 0.857, 19.569], [6.465, 9.997, 16.189], [0.032, 3.494, 18.203], [9.063, 2.558, 16.205], [-0.164, 0.696, 14.71], [1.656, 7.479, 16.266], [9.098, 5.954, 12.872], [4.181, 0.756, 15.065], [7.451, 4.198, 15.755], [3.566, 6.937, 15.477], [7.007, 8.933, 18.112], [7.226, 3.736, 18.068], [0.906, 9.004, 12.601], [8.682, 6.112, 15.994], [7.909, 7.185, 14.109], [2.031, 0.124, 14.345], [6.791, 0.785, 14.32]]}, "run_times": ["melt and quench of 2 cells with the learned potential PET-MAD, 64 runs (164 atoms): 1,991 to 5,593 s each on 4 vCPUs (AMD EPYC, Intel Xeon).", "r²SCAN relaxation in VASP, 128 runs (164 atoms): 2,190 to 6,919 s each on 16 vCPUs (AMD EPYC, Intel Xeon).", "a step, with no result as it stopped with an error, 8 runs: 3,705 to 4,633 s each on 16 vCPUs (AMD EPYC, Intel Xeon)."]}